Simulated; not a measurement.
{"material": "amorphous Al₅₃La₃₈Zr₉ oxide", "nominal_atomic_percent": {"Al": 20.83, "La": 14.93, "O": 60.71, "Zr": 3.54}, "how_its_cells_were_made": "The learned potential PET-MAD-S 1.6 cooled 6 melts of about 100 atoms (starting temperature 3700 to 4100 K) at 80 to 91 K/ps, with its pressure corrected to DFT's, to 45% of their starting temperature, and then to 300 K in a few ps. VASP, in r²SCAN+rVV10 without spin, then relaxed each glass's atoms and volume at 0 K. Springs kept the hot anions from pairing. So fast a quench leaves more disorder than a real glass has, and the composition may really crystallise or unmix.", "cell": "Number 3 of 6. One cell's values scatter about the glass's.", "atoms_in_the_cell": {"Al": 21, "La": 15, "O": 62, "Zr": 4}, "structure": {"method": "A learned potential's quench, last relaxed in r²SCAN+rVV10 by our DFT code.", "cubic_cell_side_angstrom": 11.105, "positions_angstrom": {"Al": [[9.03, 2.51, 11.03], [2.55, 10.68, 6.75], [4.0, 3.73, 3.18], [10.22, 5.36, 7.37], [5.67, 10.52, 5.47], [9.9, 3.64, 5.24], [1.08, 10.9, 4.2], [11.07, 9.47, 5.95], [1.37, 4.74, 4.8], [4.97, 4.72, 0.56], [10.84, 4.66, 0.16], [7.34, 8.57, 9.18], [4.13, 0.56, 3.17], [9.37, 0.56, 4.26], [2.52, 3.87, 10.19], [4.43, 1.57, 0.72], [9.0, 4.59, 2.29], [6.42, 2.88, 10.0], [7.91, 5.29, 9.62], [2.16, 5.47, 7.7], [9.8, 10.77, 9.6]], "La": [[3.32, 7.75, 5.28], [8.82, 7.65, 0.61], [4.99, 10.84, 8.61], [6.26, 7.09, 3.3], [0.48, 9.79, 1.53], [8.23, 1.83, 7.5], [6.96, 2.67, 3.87], [4.49, 8.89, 0.67], [7.37, 10.9, 1.18], [1.7, 8.38, 9.06], [4.54, 3.27, 6.86], [2.06, 6.51, 1.85], [10.24, 7.06, 4.07], [0.84, 2.15, 7.08], [0.86, 2.59, 2.27]], "O": [[6.41, 9.81, 10.06], [5.21, 4.67, 2.28], [1.45, 4.93, 11.08], [5.33, 0.72, 4.4], [8.96, 9.23, 9.3], [3.17, 6.89, 7.62], [6.5, 9.17, 4.72], [1.58, 9.01, 6.7], [2.36, 4.3, 3.26], [10.92, 0.66, 3.35], [3.75, 0.62, 10.48], [5.9, 2.08, 8.54], [2.16, 8.49, 0.35], [9.42, 5.48, 10.63], [10.72, 2.91, 0.02], [3.28, 4.75, 8.89], [10.26, 0.73, 8.23], [9.12, 1.98, 5.27], [8.81, 4.25, 3.99], [7.1, 6.96, 9.93], [3.14, 1.33, 6.87], [2.45, 10.57, 8.55], [8.57, 5.66, 7.94], [2.23, 4.39, 6.34], [8.39, 3.18, 1.46], [4.14, 9.95, 6.25], [3.91, 7.71, 2.86], [0.48, 9.24, 4.19], [4.2, 8.41, 9.41], [1.52, 6.46, 4.32], [4.21, 6.24, 0.07], [0.96, 0.09, 5.91], [0.44, 3.17, 4.67], [7.99, 7.05, 5.14], [10.0, 8.14, 6.36], [8.3, 6.2, 2.31], [2.63, 10.93, 3.56], [9.38, 9.75, 1.25], [10.74, 4.74, 1.97], [7.03, 3.72, 6.14], [1.74, 2.55, 9.32], [5.76, 5.32, 7.95], [6.12, 1.89, 0.29], [11.03, 7.51, 1.82], [8.14, 3.3, 9.64], [10.66, 5.34, 5.61], [3.85, 3.35, 0.12], [1.55, 0.85, 0.94], [10.03, 3.55, 7.12], [0.56, 5.88, 8.24], [3.82, 2.14, 2.38], [4.84, 11.07, 1.68], [6.22, 4.6, 10.44], [0.3, 10.28, 10.2], [4.78, 3.36, 4.65], [6.7, 8.54, 1.53], [8.83, 0.82, 10.58], [7.99, 0.68, 3.23], [6.88, 8.13, 7.54], [9.47, 10.37, 5.43], [6.84, 10.9, 6.76], [5.3, 6.31, 5.38]], "Zr": [[6.95, 5.74, 6.43], [4.7, 6.48, 9.17], [1.76, 0.7, 10.1], [8.02, 8.92, 6.1]]}}, "density": {"method": "The volume that VASP's r²SCAN+rVV10 gave after the learned potential's quench.", "known_error": "It was 4% from the measured density (root mean square) in 45 oxide glasses and dense films.", "g_per_cm3": 4.86}, "thermal_conductivity": {"method": "Calculated by the harmonic theory of Allen and Feldman, in r²SCAN+rVV10 without spin, by our plane-wave PAW DFT code. That relaxed the cell's atoms again at its volume, to 0.003 eV/Å, and found its force constants by perturbation theory, at 500 eV and Γ. They were interpolated to 4×4×4 wavevectors, with the long-ranged forces of the Born charges. A mode's diffusivity sums its couplings to the others by the heat flux, and we gave that sum's delta function a Gaussian's standard deviation of 1.1 meV, which is four spacings of the lower half of the modes. The modes have Bose–Einstein statistics, and the structure is frozen at every temperature. Anharmonicity, the long free paths of sound waves, any electrons' heat and a film's interfaces are left out.", "known_error": "It usually reads low, and it failed its check on films. For about 55 bulk oxide glasses at room temperature, it gave a median 0.8 of the measured value, and 0.65 to 1.1 for eight in ten. About a quarter of those were measured as diffusivities, which we multiplied by our own heat capacities. For 19 oxide and nitride films the median was 0.8 too, but that range was 0.5 to 1.6, and it predicted the changes between one laboratory's films no better than assuming none. In–Zn and In–Ga–Zn oxides read 0.45 to 0.75, and no oxide of Hf or Zr could be checked. Other temperatures are nearly unchecked, and the cold values can be much lower still, as Si₃N₄'s was at 100 K.", "at_300_k_w_per_m_k": 0.877, "along_x_y_and_z_at_300_k_w_per_m_k": [0.965, 0.802, 0.864], "by_temperature_w_per_m_k": {"100 K": 0.417, "150 K": 0.592, "200 K": 0.72, "250 K": 0.811, "300 K": 0.877, "400 K": 0.96, "500 K": 1.01, "600 K": 1.04}}, "dielectric_response": {"method": "Perturbation theory in r²SCAN+rVV10 by our DFT code, on a shifted 2×2×2 mesh, with the ions' part from the harmonic modes at Γ. One soft mode can dominate that part in a cell.", "known_error": "These weren't themselves checked against measurements. In 356 oxide cells both constants were a median 2% above those of a method in VASP, whose static constant erred by about 25% against measured oxides. That one was 1.6 to 1.8 times too high for five of nine films with much La or Zr, and only 0.4 to 0.6 of the four highest measured constants, those of Nb₂O₅, SrTa₂O₆, LaLuO₃ and a bismuth borate.", "electronic_dielectric_constant": 3.6, "static_dielectric_constant": 15.8, "mean_born_charges_e": {"Al": 2.72, "La": 4.05, "O": -2.2, "Zr": 4.62}}, "run_times": ["r²SCAN+rVV10 relaxation, perturbation theory with a field and Allen–Feldman sums in our DFT code (102 atoms): 527 s on 16 vCPUs (AMD EPYC)."]}